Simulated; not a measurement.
{"material": "amorphous C₄₆H₃₂Si₂₂ at 2.333 g/cm³", "nominal_atomic_percent": {"C": 46.0, "H": 32.0, "Si": 22.0}, "how_its_cells_were_made": "Learned potentials (NEPs) cooled 6 melts of about 130 atoms (starting temperature 3700 to 4000 K) at 8.1 to 8.8 K/ps, at the stated density. Of several coolings of each, the amorphous one of lowest energy was annealed by the learned potential PET-MAD. The amorphous ones were 6 from the NEP fitted to PBEsol. VASP, in r²SCAN+rVV10 without spin, then relaxed each glass's atoms at 0 K. Springs hindered gas molecules from forming while it was hot. The density is an input. So fast a quench leaves far more dangling bonds than a real film has, and the composition may really crystallise or unmix.", "cell": "Number 2 of 6. One cell's values scatter about the glass's.", "atoms_in_the_cell": {"C": 61, "H": 42, "Si": 29}, "structure": {"method": "A learned potential's quench, last relaxed in r²SCAN+rVV10 by our DFT code.", "cubic_cell_side_angstrom": 10.42, "positions_angstrom": {"C": [[1.03, 4.66, 9.71], [8.21, 4.11, 5.31], [3.18, 6.76, 0.89], [1.3, 1.99, 8.06], [10.3, 5.46, 10.21], [10.24, 9.83, 1.03], [6.51, 1.18, 9.09], [5.65, 3.63, 1.1], [2.62, 7.46, 9.02], [4.71, 10.23, 5.3], [9.75, 8.75, 3.15], [2.31, 7.75, 0.07], [2.6, 1.8, 3.78], [5.97, 2.53, 6.49], [9.26, 6.17, 9.37], [8.72, 3.31, 0.26], [3.26, 4.39, 6.33], [8.71, 1.27, 7.03], [0.83, 1.56, 5.56], [7.59, 7.16, 5.67], [9.84, 6.86, 4.88], [3.83, 2.69, 8.91], [3.0, 5.95, 8.91], [4.46, 2.82, 1.55], [9.08, 5.23, 2.62], [0.53, 9.1, 3.61], [1.07, 5.95, 7.27], [7.75, 8.09, 4.45], [6.72, 8.06, 3.31], [6.31, 4.48, 8.79], [9.06, 9.41, 8.72], [0.23, 2.76, 5.46], [2.27, 1.39, 5.23], [7.37, 2.23, 3.0], [7.68, 1.16, 4.08], [8.48, 7.9, 1.31], [9.31, 3.98, 7.94], [6.74, 7.69, 8.9], [3.63, 10.28, 8.01], [0.69, 3.99, 4.69], [0.12, 9.48, 8.16], [1.74, 4.52, 1.86], [2.21, 4.42, 0.35], [9.41, 2.09, 10.09], [2.07, 1.22, 0.33], [7.32, 7.33, 2.14], [2.42, 6.57, 4.33], [9.04, 7.58, 3.77], [9.12, 9.21, 1.88], [9.02, 7.02, 6.2], [1.78, 5.11, 8.42], [5.65, 8.74, 9.13], [8.6, 6.72, 2.52], [4.58, 7.41, 6.78], [6.04, 5.22, 7.44], [5.99, 10.11, 6.23], [10.3, 2.27, 2.42], [5.53, 4.89, 4.35], [3.34, 5.49, 10.38], [4.19, 9.19, 4.26], [2.09, 8.67, 6.12]], "H": [[6.56, 2.86, 3.35], [6.51, 9.17, 6.09], [6.44, 9.07, 3.03], [5.75, 6.23, 0.41], [1.25, 7.6, 0.27], [7.94, 9.11, 4.79], [4.85, 5.72, 4.56], [6.39, 3.0, 0.61], [6.63, 6.73, 1.56], [0.84, 6.84, 2.15], [3.63, 2.14, 3.75], [4.77, 9.03, 3.37], [7.37, 6.19, 5.2], [6.95, 1.68, 2.14], [0.75, 9.35, 1.3], [4.79, 0.76, 4.76], [6.39, 6.78, 9.4], [8.32, 9.94, 2.06], [4.15, 7.23, 1.08], [5.83, 7.53, 3.62], [6.22, 1.0, 10.13], [2.55, 0.97, 3.07], [3.88, 3.88, 5.61], [5.01, 2.27, 6.03], [0.77, 9.81, 9.0], [2.53, 8.79, 0.35], [9.26, 7.98, 6.67], [2.59, 0.55, 1.04], [6.26, 5.22, 3.61], [8.43, 9.19, 7.84], [10.08, 9.57, 10.42], [7.22, 0.23, 3.73], [10.05, 1.55, 3.21], [5.54, 9.07, 10.18], [8.75, 0.92, 4.14], [1.09, 9.93, 3.2], [2.77, 2.18, 5.81], [4.91, 4.11, 3.89], [6.16, 4.1, 1.94], [4.0, 3.31, 2.41], [4.73, 1.81, 1.88], [3.26, 9.63, 3.87]], "Si": [[1.34, 3.15, 3.13], [4.22, 5.66, 7.36], [1.06, 7.85, 4.8], [8.72, 3.32, 2.13], [5.22, 4.96, 10.31], [3.55, 7.78, 5.31], [3.04, 10.33, 6.2], [8.16, 4.47, 9.31], [1.33, 7.91, 7.65], [0.1, 0.74, 7.05], [9.67, 5.77, 7.54], [9.51, 4.99, 4.43], [9.08, 3.04, 6.42], [8.44, 7.83, 9.76], [2.55, 3.44, 7.76], [0.12, 3.08, 8.97], [6.5, 4.22, 5.85], [2.33, 6.16, 2.52], [5.56, 10.31, 8.09], [6.4, 7.03, 7.14], [2.67, 1.12, 8.95], [5.67, 2.71, 8.37], [8.37, 0.91, 8.84], [1.8, 5.22, 5.58], [4.01, 8.42, 8.29], [3.13, 2.8, 0.25], [0.2, 1.25, 0.89], [7.15, 1.16, 5.92], [0.11, 5.42, 1.59]]}}, "density": {"method": "It's an input.", "g_per_cm3": 2.33}, "pressure": {"method": "The static pressure at that density, in r²SCAN+rVV10 by our DFT code.", "known_error": "It was within 1.5 GPa of VASP's in 19 films. It depends on the quench, and isn't a prediction of a deposited film's stress.", "gpa": 0.8}, "thermal_conductivity": {"method": "Calculated by the harmonic theory of Allen and Feldman, in r²SCAN+rVV10 without spin, by our plane-wave PAW DFT code. That relaxed the cell's atoms again at its volume, to 0.003 eV/Å, and found its force constants by perturbation theory, at 500 eV and the k-point (¼, ¼, ¼). They were interpolated to 4×4×4 wavevectors, with the long-ranged forces of the Born charges. A mode's diffusivity sums its couplings to the others by the heat flux, and we gave that sum's delta function a Gaussian's standard deviation of 1.9 meV, which is four spacings of the lower half of the modes. The modes have Bose–Einstein statistics, and the structure is frozen at every temperature. Anharmonicity, the long free paths of sound waves, any electrons' heat and a film's interfaces are left out.", "known_error": "It failed its check, and can read far too low. For 17 films of silicon nitride, silicon and carbon at room temperature, it gave a median 0.7 of the measured value, and 0.4 to 1.0 for eight in ten. It told them apart no better than one constant does. Hydrogenated silicon came out at a third of the measured value, and a bulk diamond-like carbon at under a tenth. Three carbon films read 0.8 to 1.5 at room temperature, and 0.4 to 0.9 at 100 K.", "cautions": ["Some of these results are doubtful; see the notes after them."], "at_300_k_w_per_m_k": 0.917, "along_x_y_and_z_at_300_k_w_per_m_k": [0.958, 0.849, 0.942], "by_temperature_w_per_m_k": {"100 K": 0.362, "150 K": 0.57, "200 K": 0.724, "250 K": 0.835, "300 K": 0.917, "400 K": 1.02, "500 K": 1.08, "600 K": 1.12}, "notes_on_the_results": {"cautions": ["In this cell, halving or doubling the Gaussian changes the value at 100 K by 17%."]}}, "dielectric_response": {"method": "Perturbation theory in r²SCAN+rVV10 by our DFT code, on a shifted 2×2×2 mesh, with the ions' part from the harmonic modes at Γ. One soft mode can dominate that part in a cell.", "known_error": "These weren't checked against measurements, and defect levels in a quenched cell's gap can inflate them. In 16 cells the electronic constant was a median 7% above that of a method in VASP, and the static one 11%.", "electronic_dielectric_constant": 5.52, "static_dielectric_constant": 7.38, "mean_born_charges_e": {"C": -1.13, "H": -0.03, "Si": 2.43}}, "run_times": ["r²SCAN+rVV10 relaxation, perturbation theory with a field and Allen–Feldman sums in our DFT code (132 atoms): 730 s on 16 vCPUs (AMD EPYC)."]}